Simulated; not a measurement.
{"material": "amorphous Ge₁₆Sb₁₂Ga₁₁Se₆₁", "family": "chalcogenide glasses", "design": {"Ge": 16, "As": 0, "Sb": 12, "Si": 0, "Ga": 11, "chalcogens": {"Se": 100}}, "nominal_atomic_percent": {"Ge": 16, "Sb": 12, "Ga": 11, "Se": 61.0}, "method": "A learned potential (a NEP fitted to r²SCAN-D3) cooled 16 melts of about 400 atoms from 1400 K at 0.5 K/ps in LAMMPS. The melts were cooled under 0.1 GPa, which was then released. The densities and neighbours are the potential's, at 300 K, over the 16 that stayed amorphous. The mean coordination counts an atom's neighbours, which lie within 1.18 times the sum of the covalent radii. The neighbours are counted in the same way. The rest are means over small cells, which the potential quenched faster. r²SCAN-D3 in the DFT code relaxed the atoms without spin, in a cell whose volume the potential had set, and HSE06 was run on the result. A gap lies between a cell's highest filled and lowest empty levels at Γ. The gap without tail states leaves about four orbitals per hundred atoms out of each band. The formation energy is from the elements' crystals, with no correction. The quench is many orders of magnitude faster than any real melt's, and the glass has no hydrogen or pores, so a deposited film may be denser or lighter. This composition may crystallise or unmix when it is really melted. In tests r²SCAN-D3 lowered the potential's resting cells by 20 to 75 meV/atom, so the potential's structures are approximate.", "check_against_measurements": {"summary": "This method's density was compared with 44 bulk chalcogenide glasses. It was 5% low on average and 12% low at worst, and a change between any two was off by 4.4% (root mean square). Between like glasses of one series it did no better than keeping the volume of an atom constant. The error follows the composition, for a reason that is unchecked. Ge–As–Se glasses with at most 25% Ge and at least 60% Se were 6 to 10% too light and GeS₂ 12%, while selenides with 33 to 40% Ge were within 2%, glasses with Ga within about 3%, and tellurides 0 to 5% too light. The number density is the same quantity over the known mean mass, so it has the same errors. No deposited film was compared, and nor was any gap, formation energy or coordination number.", "properties": {"density": {"bar": "met", "least_change_taken_as_resolved": "13%"}, "number density": {"bar": "met", "least_change_taken_as_resolved": "13%"}}}, "density_g_per_cm3": {"mean": 4.652, "standard_error": 0.009}, "atoms_per_nm3": {"mean": 34.133, "standard_error": 0.069}, "mean_coordination": {"mean": 2.832, "standard_error": 0.004}, "formation_energy_ev_per_atom": {"mean": -0.299, "standard_error": 0.007}, "r2scan_gap_ev": {"mean": 0.873, "standard_error": 0.157}, "r2scan_gap_without_tail_states_ev": {"mean": 1.62, "standard_error": 0.071}, "hse06_gap_ev": {"mean": 1.235, "standard_error": 0.198}, "hse06_gap_without_tail_states_ev": {"mean": 2.104, "standard_error": 0.074}, "each_glass_density_g_per_cm3": [4.656, 4.609, 4.651, 4.68, 4.623, 4.63, 4.656, 4.655, 4.695, 4.701, 4.697, 4.638, 4.666, 4.677, 4.644, 4.554], "neighbours": {"Ga": {"Ge": {"number": 0.013, "distance_angstrom": 2.505}, "Sb": {"number": 0.003, "distance_angstrom": 2.871}, "Se": {"number": 3.989, "distance_angstrom": 2.443}}, "Ge": {"Ga": {"number": 0.009, "distance_angstrom": 2.505}, "Ge": {"number": 0.057, "distance_angstrom": 2.543}, "Sb": {"number": 0.031, "distance_angstrom": 2.748}, "Se": {"number": 3.697, "distance_angstrom": 2.419}}, "Sb": {"Ga": {"number": 0.003, "distance_angstrom": 2.871}, "Ge": {"number": 0.042, "distance_angstrom": 2.748}, "Sb": {"number": 0.094, "distance_angstrom": 3.002}, "Se": {"number": 3.07, "distance_angstrom": 2.685}}, "Se": {"Ga": {"number": 0.719, "distance_angstrom": 2.443}, "Ge": {"number": 0.97, "distance_angstrom": 2.419}, "Sb": {"number": 0.604, "distance_angstrom": 2.685}, "Se": {"number": 0.002, "distance_angstrom": 2.356}}}, "small_cells": {"asked": 6, "relaxed": 6, "with_hse06": 6, "whose_relaxation_ended_early": 0, "with_crystalline_order": 0}, "run_times": ["a learned potential's quench at 0.5 K/ps in LAMMPS, 4 melts to a run, 4 runs (400 atoms): 5,411 to 7,673 s each on 4 vCPUs (AMD EPYC).", "a learned potential's quench of 6 small cells in LAMMPS (80 atoms): 299 s on 4 vCPUs (AMD EPYC).", "r²SCAN-D3 relaxation, 6 runs (77 to 80 atoms): 131 to 530 s each on 16 vCPUs (AMD EPYC).", "r²SCAN-D3 single point, 6 runs (77 to 80 atoms): 8 to 16 s each on 16 vCPUs (AMD EPYC, Intel Xeon).", "HSE06 single point, 6 runs (77 to 80 atoms): 27 to 92 s each on 16 vCPUs (AMD EPYC, Intel Xeon)."]}